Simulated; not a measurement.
{"formula": "K2Cr2SiSe6", "space_group": "C2/m", "property": "band gap", "method": {"name": "HSE06, without phonons or spin–orbit coupling", "program": "dft", "known_error": "In our tests on 44 magnetic insulators of 3d metals, HSE06 missed the measured gap, mostly an edge of absorption, by 0.7 eV on average, and was usually too wide."}, "notes": ["Whether the gap is direct is judged in the zone of the magnetic cell, which is twice as large as the crystal's primitive cell and folds its bands.", "HSE06 can open a false gap in a magnetic chalcogenide, pnictide or intermetallic compound of V, Cr, Fe, Co or Ni that is really a metal, or make a real gap far too wide: in one of our tests three times the measured one.", "The remaining notes are on the crystal's structure and ground state.", "r²SCAN+rVV10 can choose the wrong magnetic order, or give one to a crystal that really has none."], "caution": "The crystal's structure or ground state is in some doubt; see the notes after the results.", "structure": {"cell": {"a": 6.328, "b": 11.041, "c": 7.97, "beta": 106.43}, "sites": [["K", "4g", 0, 0.1698, 0], ["Cr", "4h", 0, 0.3315, 0.5], ["Si", "2c", 0, 0, 0.5], ["Se", "4i", 0.263, 0, 0.3232], ["Se", "8j", 0.2267, 0.1608, 0.6799]], "relaxed_in": "r²SCAN+rVV10", "starting_structure": "a calculated one from the Alexandria database"}, "values": {"band_gap_eV": 2.01, "gap_type": "indirect", "least_direct_gap_eV": 2.2}, "ground_state": {"method": "r²SCAN+rVV10", "program": "dft", "energy_above_hull_meV_per_atom": 47, "band_gap_eV": 1.55, "magnetic_order": "antiferromagnetic"}, "notes_on_the_results": {"notes": ["The remaining notes are on the crystal's structure and ground state.", "In its magnetic order, a distortion strains the crystal by up to 0.4% and shifts atoms by up to 0.02 Å, which is averaged out in the structure that is given."]}, "run_times": {"this_property": ["HSE06 single point with band energies (22 atoms, 18 k-points, bands at 8 k-points, spin-polarised): 1.9 min on 32 vCPUs (Intel Xeon).", "PBEsol+U single point (22 atoms, 6 k-points, spin-polarised): 15 s on 4 vCPUs (Intel Xeon).", "HSE06 single point (22 atoms, 18 k-points, spin-polarised): 66 s on 32 vCPUs (Intel Xeon).", "Together these used 97 vCPU-minutes."]}}